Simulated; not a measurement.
{"formula": "Ag5SbS4", "space_group": "Cmc2_1", "property": "relaxed structure and ground state", "method": {"name": "LAK", "program": "VASP 6.6.1", "in_general": "The crystal is relaxed with density functional theory in VASP, a plane-wave PAW code, using LAK, a meta-GGA functional, with spin. DFT starts from a learned potential's guess (PET-MAD or PET-OMat) where that lies near the starting structure, and from the starting structure too where the guess goes far. A few collinear magnetic orders are tried wherever a moment survives, and the relaxation keeps the starting symmetry unless such an order lowers it. All this is at 0 K, for perfectly ordered crystals, without zero-point energy, spin–orbit coupling, a Hubbard U or long-range dispersion forces. VASP gives the energies, forces and stresses, and our own optimiser moves the atoms and the cell, with the stress corrected for the finite cutoff."}, "structure": {"cell": {"a": 7.946, "b": 12.773, "c": 9.279}, "sites": [["Ag", "4a", 0, 0.1358, 0], ["Ag", "8b", 0.1961, 0.0673, 0.3553], ["Ag", "8b", 0.1899, 0.3811, 0.169], ["Sb", "4a", 0, 0.3307, 0.558], ["S", "4a", 0, 0.018, 0.6703], ["S", "4a", 0, 0.4814, 0.9811], ["S", "8b", 0.2304, 0.2718, 0.4018]], "relaxed_in": "LAK", "starting_structure": "a measured one from the Crystallography Open Database", "before_relaxation": {"space_group": "Cmc2_1", "cell": {"a": 7.833, "b": 12.458, "c": 8.527}, "sites": [["Ag", "4a", 0, 0.1451, 0], ["Ag", "8b", 0.1861, 0.0648, 0.3393], ["Ag", "8b", 0.1856, 0.3769, 0.1554], ["Sb", "4a", 0, 0.3309, 0.5687], ["S", "4a", 0, 0.0276, 0.6461], ["S", "4a", 0, 0.4858, 0.964], ["S", "8b", 0.2294, 0.267, 0.4008]]}}, "values": {"volume_Å3_per_atom": 23.54, "density_g_per_cm3": 5.57, "formation_energy_eV_per_atom": -0.267, "band_gap_eV": 1.34, "least_direct_gap_eV": 1.4, "magnetic_order": "none"}, "measured": ["Measured at an unlisted temperature: a = 7.833 Å, b = 12.458 Å and c = 8.527 Å (Leitl et al., Mineralogical Magazine, 2009; COD 9013429). The relaxed volume is 13.2% larger. In the measured cell, the relaxed fractional coordinates put every atom within 0.18 Å of its measured place."], "notes_on_the_results": {"notes": ["Relaxed Ag₅SbS₄: space group Cmc2_1, 20 atoms in the primitive cell, 23.54 Å³ per atom, 5.57 g/cm³", "Neighbours: Ag1 has 3 S (1 at 2.52 and 2 at 2.61 Å) and 2 Ag at 3.31 Å [AgS₃ trigonal plane]. Ag2 has 4 S (3 at 2.56 to 2.75 and 1 at 3.37 Å) and 4 Ag (1 at 3.08, 2 at 3.12 and 1 at 3.31 Å) [1 more S at 3.84 Å]. Ag3 has 4 S (3 at 2.59 to 2.78 and 1 at 3.22 Å) and 3 Ag (1 at 3.02, 1 at 3.08 and 1 at 3.12 Å) [AgS₄, with angles of 84 to 152°; 1 more S at 3.71 Å]. Sb has 3 S (2 at 2.45 and 1 at 2.50 Å) [SbS₃ trigonal pyramid]. S1 has 8 Ag (5 at 2.52 to 2.78 and 3 at 3.37 to 3.41 Å). S2 has 1 Sb at 2.50 Å and 4 Ag (2 at 2.64 and 2 at 2.75 Å). S3 has 1 Sb at 2.45 Å and 4 Ag (3 at 2.59 to 2.66 and 1 at 3.22 Å). The shortest Ag–Sb distance is 3.80 Å.", "Formation energy: −0.267 eV per atom, from fcc Ag (space group Fm-3m), rhombohedral Sb (space group R-3m) and orthorhombic S₈ (space group Fddd).", "Magnetism: no moments survive from a start with parallel spins.", "Band gap (LAK): 1.34 eV, indirect, from a point near k = (0, 0.33, 0) to Γ. At their nearest, the two edges' k-points lie 0.16 Å⁻¹ apart. The least direct gap is 1.40 eV, at Γ. Here k is in the reciprocal axes of the conventional cell."]}, "run_times": {"this_calculation": ["VASP, LAK single point (20 atoms, 16 k-points, spin-polarised, light settings): 9.5 min on 4 vCPUs (AMD EPYC).", "VASP, LAK single point (20 atoms, 48 k-points): 4.2 min on 16 vCPUs (Intel Xeon).", "The learned potential PET-OMat, finite-difference Hessian to precondition DFT's relaxation (20 atoms): 11 s on 4 vCPUs (Intel Xeon).", "VASP, LAK relaxation (20 atoms, 16 k-points, 15 steps): 34 min on 16 vCPUs (Intel Xeon).", "VASP, LAK single point with band energies (20 atoms, 3×3×3 k-mesh, bands at 53 k-points): 13 min on 16 vCPUs (AMD EPYC).", "Together these used 14 vCPU-hours."]}}